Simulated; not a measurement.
{"formula": "Dy2O3", "space_group": "Ia-3", "property": "a dopant's or impurity's charge states, levels and formation energy", "of": {"defect": "V on Dy's site", "site": ["Dy", "24d", 0.2823, 0, 0.25]}, "series": ["Guests on Dy's site in Dy2O3 (Ia-3)", "V on Dy's site in different crystals"], "results": {"r²SCAN": {"method": {"name": "r²SCAN supercell at one k-point, searched from several starting structures in PBEsol, corrected for its size, and set against HSE06's band edges, with the energies of the states that are stable or nearly so from a larger supercell of 160 atoms", "program": "VASP 6.6.1 for the supercells and the alignment of the band edges, and our DFT code for the host's permittivities, gap in HSE06 and competing phases, with our own scripts for the search, the relaxations and the size correction", "known_error": "As it's run here, against 45 measured levels of 3d metals on a site (19 in Si or Ge), this method was 0.21 eV off on average, or 17% of the gap (101% at worst), and mostly too high, where guessing mid-gap is 24% off. Any that it didn't find in the gap (8) count as at its edge. That missed our pass mark, since it often mistook the change from one guest to another. As it's run here, 30 levels of 3d metals were 0.19 eV from measured ones on average, or 22% of their mean depth, and mostly too high. Any that it didn't find in the gap (1) count as at its edge. The tests of the method as it's run here weren't blind: the calculation, and our rules for which values count, were refined after results on those cases had been seen, though nothing was fitted to them. With earlier builds and no larger supercell, a blind test passed our mark on 28 levels of Ti to Cu, nearly all in tetrahedral semiconductors, whose depths were 0.18 eV from measured ones on average (21% of the mean depth), though both in gaps of over 3.5 eV were 0.8 eV too high. Formation energies were checked only for 8 interstitial 3d metals in Si, and were 0.43 eV (16%) from measured ones on average, and mostly too low.", "formation_energies": "They are VASP's, all lowered by 0.31 eV, which is our DFT code's difference from it on single points at a charge of +1, each with its own elements. That is because VASP's PAW files here are lighter. For these runs in our DFT code, VASP's structures were stretched evenly by 0.67% in length, to its own lattice for this crystal. The codes' difference can change with the guest's valence and bonds, so at another charge most of that shift may not apply."}, "values": {"host_band_gap_in_HSE06_eV": 5.45, "stable_charges": [2, 1, 0, -1], "transition_levels": [{"charges": "+2/+1", "above_valence_band_eV": 2.27, "below_conduction_band_eV": 3.18}, {"charges": "+1/0", "above_valence_band_eV": 2.94, "below_conduction_band_eV": 2.52}, {"charges": "0/-1", "above_valence_band_eV": 4.38, "below_conduction_band_eV": 1.08}], "formation_energy_with_fermi_level_at_valence_band_top_eV": {"+2": -3.93, "+1": -1.66, "0": 1.28, "-1": 5.66, "-2": 11.43, "-3": 17.32}, "formation_energy_with_fermi_level_in_mid_gap_eV": 1.07, "growth_for_these_energies": {"favours_the_defect": "most", "chemical_potentials_from_elements_at_0_K_eV": {"V": -0.04, "Dy": -2.58}, "in_equilibrium_with": ["solid DyVO₃ from the Materials Project"]}, "unpaired_electrons_outside_4f_shells": {"+2": 0, "+1": 1, "0": 2, "-1": 3}, "capture_of_a_carrier": {"charge_before": 0, "captures": "hole", "zero_phonon_line_eV": 2.94, "relaxation_energy_eV": 1.11, "mean_phonon_energy_meV": 59, "huang_rhys_factor": 18.9, "classical_barrier_to_nonradiative_capture_eV": 0.75, "emission_peak_if_radiative_eV": 1.82, "emission_width_at_300_K_eV": 0.67}}, "bader_charges": {"method": "Bader's partition of r²SCAN's density in our DFT code, on VASP's structures and spins, in units of e. They are usually much smaller than formal charges. For these runs in our DFT code, VASP's structures were stretched evenly by 0.67% in length, to its own lattice for this crystal.", "by_the_cell's_charge": {"+2": {"guest": 2.32, "atom_that_it_replaces": 2.16, "nearest_neighbours": [{"element": "O", "count": 4, "mean_charge": -1.2, "in_the_perfect_crystal": -1.44}]}, "+1": {"guest": 2.16, "atom_that_it_replaces": 2.16, "nearest_neighbours": [{"element": "O", "count": 4, "mean_charge": -1.32, "in_the_perfect_crystal": -1.44}]}, "0": {"guest": 1.92, "atom_that_it_replaces": 2.16, "nearest_neighbours": [{"element": "O", "count": 6, "mean_charge": -1.41, "in_the_perfect_crystal": -1.44}]}, "−1": {"guest": 1.51, "atom_that_it_replaces": 2.16, "nearest_neighbours": [{"element": "O", "count": 6, "mean_charge": -1.44, "in_the_perfect_crystal": -1.44}]}}}, "second_code": {"method": "Our DFT code repeated the stable states in r²SCAN as single points on VASP's structures and spins, with its own PAW files and its own energies of the elements. It then searched each for a lower electronic state, with the spin free and the atoms held. The structures, the band edges, any change in a larger supercell and any hydrogen-like estimate are taken from the first calculation, so those aren't checked. For these runs in our DFT code, VASP's structures were stretched evenly by 0.67% in length, to its own lattice for this crystal.", "levels_above_valence_band": {"(+2/+1)": {"VASP_eV": 2.27, "dft_eV": 2.35, "difference_as_percent_of_the_gap": 1.4}, "(+1/0)": {"VASP_eV": 2.94, "dft_eV": 2.99, "difference_as_percent_of_the_gap": 0.9}, "(0/−1)": {"VASP_eV": 4.38, "dft_eV": 4.4, "difference_as_percent_of_the_gap": 0.4}}, "formation_energy_from_the_elements_in_mid_gap": {"VASP_eV": 3.92, "dft_eV": 3.61, "difference_as_percent": -7.8}, "search_by_charge": {"+2": "It found no state more than 0.05 eV lower.", "+1": "It found no state more than 0.05 eV lower.", "0": "It found no state more than 0.05 eV lower.", "−1": "It found no state more than 0.05 eV lower."}}, "g0w0": {"method": "Our DFT code ran G₀W₀ from r²SCAN, without spin–orbit coupling, on the host's own cell, with a k-mesh of 2×2×2, and on the defect's closed shells, with the supercell's 80 sites and one k-point. A closed shell's quasiparticle gives the level with the atoms held, and our own code corrects that for the cell's size, taking its charge as a point. VASP's energy of the relaxation that follows is added where an electron leaves, and subtracted where one arrives. A level that takes several electrons at once is the mean of its steps. These levels weren't converged in the cell's size or checked against measurements, and a d or f level can depend strongly on the functional from which G₀W₀ starts.", "host's_gap_eV": 5.9, "levels": {"(+2/+1)": {"r²SCAN's_level_as_percent_of_HSE06's_gap": 42, "G₀W₀'s_level_above_its_valence_band_eV": 2.23, "as_percent_of_its_gap": 38, "steps": [{"from_charge": 2, "to_charge": 1, "G₀W₀'s_level_with_the_atoms_held_eV": 3.41, "r²SCAN's_relaxation_energy_eV": 1.13, "change_in_a_larger_supercell_eV": -0.06}]}}}}, "HSE06": {"method": {"name": "HSE06 supercell at one k-point, with the atoms relaxed from where r²SCAN left them after a search in PBEsol, and also from where the other hybrid did, and corrected for its size, with r²SCAN's changes of energy in a larger supercell of 160 atoms", "program": "Our DFT code, after the semilocal runs in VASP 6.6.1, with our own scripts for the search, the relaxations and the size correction", "known_error": "As it's run here, against 45 measured levels of 3d metals on a site (19 in Si or Ge), this method was 0.18 eV off on average, or 16% of the gap (101% at worst), where guessing mid-gap is 24% off. Any that it didn't find in the gap (7) count as at its edge. That missed our pass mark, since it often mistook the change from one guest to another. As it's run here, 30 levels of 3d metals were 0.18 eV from measured ones on average, or 21% of their mean depth. Any that it didn't find in the gap (5) count as at its edge. The tests of the method as it's run here weren't blind: the calculation, and our rules for which values count, were refined after results on those cases had been seen, though nothing was fitted to them."}, "values": {"host_band_gap_eV": 5.46, "stable_charges": [2, 1, 0, -1], "transition_levels": [{"charges": "+2/+1", "above_valence_band_eV": 1.87, "below_conduction_band_eV": 3.59}, {"charges": "+1/0", "above_valence_band_eV": 2.7, "below_conduction_band_eV": 2.77}, {"charges": "0/-1", "above_valence_band_eV": 4.45, "below_conduction_band_eV": 1.02}], "capture_of_a_carrier": {"charge_before": 1, "captures": "electron", "zero_phonon_line_eV": 2.77, "relaxation_energy_eV": 1.38, "mean_phonon_energy_meV": 73, "huang_rhys_factor": 19.0, "classical_barrier_to_nonradiative_capture_eV": 0.35, "emission_peak_if_radiative_eV": 1.38, "emission_width_at_300_K_eV": 0.79}}}, "DD-RSH-CAM": {"method": {"name": "DD-RSH-CAM supercell at one k-point, with the atoms relaxed from where r²SCAN left them after a search in PBEsol, and also from where the other hybrid did, and corrected for its size, with r²SCAN's changes of energy in a larger supercell of 160 atoms", "program": "Our DFT code, after the semilocal runs in VASP 6.6.1, with our own scripts for the search, the relaxations and the size correction", "known_error": "As it's run here, against 42 measured levels of 3d metals on a site (19 in Si or Ge), this method was 0.23 eV off on average, or 19% of the gap (89% at worst), where guessing mid-gap is 24% off. Any that it didn't find in the gap (7) count as at its edge. That missed our pass mark, since it often mistook the change from one guest to another. It gave no value for 3 more. As it's run here, 27 levels of 3d metals were 0.44 eV from measured ones on average, or 51% of their mean depth. We count that as a miss. Any that it didn't find in the gap (7) count as at its edge. It gave no value for 3 more, which may be the harder ones. The tests of the method as it's run here weren't blind: the calculation, and our rules for which values count, were refined after results on those cases had been seen, though nothing was fitted to them."}, "values": {"host_band_gap_eV": 6.73, "stable_charges": [2, 1, 0, -1], "transition_levels": [{"charges": "+2/+1", "above_valence_band_eV": 2.12, "below_conduction_band_eV": 4.6}, {"charges": "+1/0", "above_valence_band_eV": 3.02, "below_conduction_band_eV": 3.7}, {"charges": "0/-1", "above_valence_band_eV": 5.34, "below_conduction_band_eV": 1.38}], "capture_of_a_carrier": {"charge_before": 1, "captures": "electron", "zero_phonon_line_eV": 3.7, "relaxation_energy_eV": 1.52, "mean_phonon_energy_meV": 76, "huang_rhys_factor": 20.0, "classical_barrier_to_nonradiative_capture_eV": 0.78, "emission_peak_if_radiative_eV": 2.18, "emission_width_at_300_K_eV": 0.85}}}}, "agreement": "The functionals r²SCAN, HSE06 and DD-RSH-CAM agree that this defect can turn positive (a donor level) or negative (an acceptor level), and that it is stable at a charge of +2, +1, 0 and −1. A level counts here however deep it is, and needn't dope the crystal. Of the levels that can be compared, (+2/+1) differs most: r²SCAN, HSE06 and DD-RSH-CAM put it 42%, 34% and 32% of the way up their gaps, and differ by 10% of the gap. These results aren't independent: the hybrids start from r²SCAN's structures and spins, or from each other's, and try no other charge, and r²SCAN takes HSE06's band edges.", "formation_energy_from_the_elements_in_mid_gap": {"about": "The guest comes from its element at 0 K, and any atom that it replaces returns to its own, so no compound limits their chemical potentials. The Fermi level is in the middle of HSE06's gap, and each method has its own lowest charge there. The elements have r²SCAN's structures and magnetic orders in each method, but for weak moments and moves worth under 0.05 eV, and any change that r²SCAN found in a larger supercell is added in each. Unless it's noted otherwise, the r²SCAN and rev-vdW-DF2 values are VASP's, shifted by our DFT code's difference from it on single points in r²SCAN. The HSE06 value comes from the same code and supercells as its levels, with no dispersion forces. The rev-vdW-DF2 value comes from single points in VASP on r²SCAN's structures and spins, at each charge within 0.5 eV of the lowest in r²SCAN. HSE06's and rev-vdW-DF2's formation energies haven't been checked against measurements. The shift of VASP's values is 0.31 eV downwards. The 4f electrons of Dy are held in the core, in the metal too, which may move all these values alike by some tenths of an eV.", "r²SCAN": {"program": "VASP, shifted towards our DFT code", "charge": 1, "energy_eV": 3.61}, "HSE06": {"no_value": "It isn't settled in this method."}, "rev-vdW-DF2": {"program": "VASP, shifted towards our DFT code", "charge": 1, "energy_eV": 3.72}, "agreement": {"on_the_sign": "they agree", "spread_eV": 0.11, "spread_as_percent_of_the_mean_size": 3}}, "explaining_quantities": {"about": "These are for the first supercell, and the charges that came out stable, except those whose energy is only an estimate. Each functional relaxes from the last one's structure, and stops once it's predicted to gain under 8 meV more (16 in r²SCAN, after its first step), so distances may be a few hundredths of an Å off its own minimum, or still the last one's. One k-point can split bonds that should be equal, by as much as 6% for a soft centre in a narrow gap, and so a splitting of that size doesn't show a real distortion. A guest's move off its site may be false too. Orbitals are Kohn–Sham ones at the supercell's one k-point, which misses the band edges, and count from that functional's own valence-band top with no correction for the cell's charge, so they aren't transition levels. The nearest atoms needn't all be bonded.", "host_band_edges_on_r²SCAN's_structure_with_the_mean_potentials_aligned": {"r²SCAN": {"valence_band_top_eV": 0.0, "conduction_band_bottom_eV": 4.52}, "HSE06": {"valence_band_top_eV": -0.75, "conduction_band_bottom_eV": 4.7}}, "host_static_permittivity_in_r²SCAN_principal_values": [12.7, 12.7, 12.7], "r²SCAN": {"moments_and_shares": "within VASP's atomic spheres", "nearest_atoms_of_the_replaced_atom_Å": {"O": [2.25, 2.25, 2.26, 2.26, 2.34, 2.34]}, "by_charge": {"+2": {"nearest_atoms_Å": {"O": [1.78, 1.78, 1.81, 1.81, 2.53, 2.53]}, "guest_off_its_site_Å": 0.2, "largest_move_of_a_host_atom_Å": 0.55, "the_cell's_moment_μB": 0, "highest_filled_orbital": {"eV": -0.01, "percent_on_the_guest": 0}, "lowest_empty_orbital": {"eV": 2.3, "percent_on_the_guest": 80}}, "+1": {"no_atom_moved_in_this_functional": true, "nearest_atoms_Å": {"O": [1.88, 1.88, 1.96, 1.97, 2.33, 2.33]}, "guest_off_its_site_Å": 0.05, "largest_move_of_a_host_atom_Å": 0.42, "the_cell's_moment_μB": 1, "moment_on_the_guest_μB": 0.99, "highest_filled_orbital": {"eV": 1.63, "percent_on_the_guest": 78}, "lowest_empty_orbital": {"eV": 2.63, "percent_on_the_guest": 81}}, "0": {"no_atom_moved_in_this_functional": true, "nearest_atoms_Å": {"O": [2.07, 2.07, 2.07, 2.08, 2.27, 2.28]}, "guest_off_its_site_Å": 0.0, "largest_move_of_a_host_atom_Å": 0.21, "the_cell's_moment_μB": 2, "moment_on_the_guest_μB": 1.85, "highest_filled_orbital": {"eV": 2.16, "percent_on_the_guest": 83}, "lowest_empty_orbital": {"eV": 3.69, "percent_on_the_guest": 83}}, "-1": {"nearest_atoms_Å": {"O": [2.22, 2.23, 2.23, 2.29, 2.3, 2.37]}, "guest_off_its_site_Å": 0.07, "largest_move_of_a_host_atom_Å": 0.07, "the_cell's_moment_μB": 3, "moment_on_the_guest_μB": 2.59, "highest_filled_orbital": {"eV": 3.43, "percent_on_the_guest": 87}, "lowest_empty_orbital": {"eV": 4.94, "percent_on_the_guest": 3}}}}, "HSE06": {"moments_and_shares": "Hirshfeld's and Voronoi's, in our DFT code", "nearest_atoms_of_the_replaced_atom_Å": {"O": [2.25, 2.25, 2.26, 2.26, 2.34, 2.34]}, "by_charge": {"+2": {"nearest_atoms_Å": {"O": [1.75, 1.75, 1.78, 1.78, 2.53, 2.54]}, "guest_off_its_site_Å": 0.22, "largest_move_of_a_host_atom_Å": 0.58, "the_cell's_moment_μB": 0, "highest_filled_orbital": {"eV": 0.01, "percent_on_the_guest": 0}, "lowest_empty_orbital": {"eV": 3.75, "percent_on_the_guest": 71}}, "+1": {"nearest_atoms_Å": {"O": [1.86, 1.86, 1.93, 1.93, 2.3, 2.31]}, "guest_off_its_site_Å": 0.06, "largest_move_of_a_host_atom_Å": 0.45, "the_cell's_moment_μB": 1, "moment_on_the_guest_μB": 0.96, "highest_filled_orbital": {"eV": 0.96, "percent_on_the_guest": 61}, "lowest_empty_orbital": {"eV": 4.3, "percent_on_the_guest": 75}}, "0": {"nearest_atoms_Å": {"O": [2.05, 2.05, 2.06, 2.06, 2.26, 2.26]}, "guest_off_its_site_Å": 0.02, "largest_move_of_a_host_atom_Å": 0.22, "the_cell's_moment_μB": 2, "moment_on_the_guest_μB": 1.84, "highest_filled_orbital": {"eV": 1.54, "percent_on_the_guest": 71}, "lowest_empty_orbital": {"eV": 5.34, "percent_on_the_guest": 71}}, "-1": {"nearest_atoms_Å": {"O": [2.2, 2.21, 2.22, 2.27, 2.29, 2.32]}, "guest_off_its_site_Å": 0.05, "largest_move_of_a_host_atom_Å": 0.07, "the_cell's_moment_μB": 3, "moment_on_the_guest_μB": 2.67, "highest_filled_orbital": {"eV": 3.35, "percent_on_the_guest": 81}, "lowest_empty_orbital": {"eV": 5.9, "percent_on_the_guest": 1}}}}, "DD-RSH-CAM": {"moments_and_shares": "Hirshfeld's and Voronoi's, in our DFT code", "nearest_atoms_of_the_replaced_atom_Å": {"O": [2.25, 2.25, 2.26, 2.26, 2.34, 2.34]}, "by_charge": {"+2": {"nearest_atoms_Å": {"O": [1.73, 1.73, 1.75, 1.76, 2.53, 2.54]}, "guest_off_its_site_Å": 0.22, "largest_move_of_a_host_atom_Å": 0.61, "the_cell's_moment_μB": 0, "highest_filled_orbital": {"eV": 0.05, "percent_on_the_guest": 0}, "lowest_empty_orbital": {"eV": 5.6, "percent_on_the_guest": 71}}, "+1": {"nearest_atoms_Å": {"O": [1.85, 1.85, 1.92, 1.92, 2.29, 2.29]}, "guest_off_its_site_Å": 0.06, "largest_move_of_a_host_atom_Å": 0.46, "the_cell's_moment_μB": 1, "moment_on_the_guest_μB": 0.98, "highest_filled_orbital": {"eV": 0.1, "percent_on_the_guest": 23}, "lowest_empty_orbital": {"eV": 6.17, "percent_on_the_guest": 74}}, "0": {"nearest_atoms_Å": {"O": [2.04, 2.05, 2.05, 2.05, 2.23, 2.24]}, "guest_off_its_site_Å": 0.01, "largest_move_of_a_host_atom_Å": 0.23, "the_cell's_moment_μB": 2, "moment_on_the_guest_μB": 1.85, "highest_filled_orbital": {"eV": 0.63, "percent_on_the_guest": 52}, "lowest_empty_orbital": {"eV": 7.17, "percent_on_the_guest": 1}}, "-1": {"nearest_atoms_Å": {"O": [2.2, 2.21, 2.23, 2.27, 2.28, 2.3]}, "guest_off_its_site_Å": 0.03, "largest_move_of_a_host_atom_Å": 0.08, "the_cell's_moment_μB": 3, "moment_on_the_guest_μB": 2.72, "highest_filled_orbital": {"eV": 2.91, "percent_on_the_guest": 80}, "lowest_empty_orbital": {"eV": 7.21, "percent_on_the_guest": 1}}}}}, "structure": {"host": {"relaxed_in": "r²SCAN", "relaxed_by": "VASP 6.6.1", "cell": {"a": 10.599}, "sites": [["Dy", "8a", 0, 0, 0], ["Dy", "24d", 0.2823, 0, 0.25], ["O", "48e", 0.0986, 0.1412, 0.6295]], "starting_structure": "a calculated one from the Materials Project"}, "defect_in_r²SCAN": {"supercell_vectors_Å": [[0.0, 0.0, -10.599], [0.0, 10.599, 0.0], [10.599, 0.0, 0.0]], "the_16_nearest_atoms_from_the_guest_by_charge_Å": {"+2": [["O", -1.2, -0.91, -0.95], ["O", -1.2, 0.9, 0.95], ["O", 0.7, 1.12, -1.23], ["O", 0.71, -1.13, 1.23], ["O", 1.49, 1.53, 1.35], ["O", 1.49, -1.54, -1.35], ["Dy", -0.08, 2.34, 2.66], ["Dy", -0.08, -2.34, -2.67], ["Dy", 2.5, 2.63, -0.26], ["Dy", 2.5, -2.63, 0.26], ["Dy", 2.53, 0.06, 2.64], ["Dy", 2.53, -0.06, -2.64], ["Dy", -2.81, 0.05, -2.69], ["Dy", -2.81, -0.05, 2.69], ["Dy", -2.8, -2.69, -0.31], ["Dy", -2.81, 2.69, 0.31]], "+1": [["O", 0.59, -1.2, 1.33], ["O", 0.59, 1.19, -1.33], ["O", -1.4, 0.93, 1.02], ["O", -1.4, -0.93, -1.02], ["O", 1.32, 1.44, 1.26], ["O", 1.32, -1.44, -1.26], ["Dy", -0.26, 2.28, 2.62], ["Dy", -0.26, -2.28, -2.62], ["Dy", 2.34, 2.63, -0.29], ["Dy", 2.36, 0.02, 2.63], ["Dy", 2.36, -0.03, -2.63], ["Dy", 2.34, -2.63, 0.29], ["Dy", -2.91, 0.04, -2.63], ["Dy", -2.91, -0.04, 2.63], ["Dy", -2.91, 2.63, 0.33], ["Dy", -2.91, -2.63, -0.33]], "0": [["O", 0.68, -1.28, 1.47], ["O", -1.5, -0.96, -1.06], ["O", 0.68, 1.29, -1.47], ["O", -1.51, 0.96, 1.06], ["O", 1.25, -1.43, -1.24], ["O", 1.25, 1.44, 1.24], ["Dy", 2.28, 0.01, -2.61], ["Dy", 2.28, 0.0, 2.61], ["Dy", -0.32, -2.27, -2.61], ["Dy", -0.32, 2.27, 2.61], ["Dy", 2.28, -2.61, 0.32], ["Dy", 2.28, 2.62, -0.32], ["Dy", -2.95, 0.03, -2.62], ["Dy", -2.95, -0.03, 2.62], ["Dy", -2.95, -2.62, -0.33], ["Dy", -2.95, 2.63, 0.33]], "-1": [["O", -1.61, -0.98, -1.18], ["O", 0.77, -1.34, 1.6], ["O", -1.61, 1.08, 1.1], ["O", 1.25, -1.41, -1.29], ["O", 1.26, 1.51, 1.21], ["O", 0.79, 1.45, -1.7], ["Dy", 2.26, 0.04, 2.57], ["Dy", 2.25, -2.57, 0.31], ["Dy", -0.35, 2.31, 2.56], ["Dy", -0.35, -2.22, -2.64], ["Dy", 2.25, 0.06, -2.65], ["Dy", 2.25, 2.66, -0.39], ["Dy", -2.97, 0.03, 2.57], ["Dy", -0.37, -2.94, 2.6], ["Dy", -2.98, -2.57, -0.38], ["O", 3.67, -1.0, 1.11]]}}}, "notes": {"on all the methods": ["Charges from +2 to −4 were calculated, in a supercell of 80 atoms whose images lie 10.6 Å apart. There, at one mean-value k-point, away from Γ, VASP relaxed 125 defect structures with PBEsol, and then, with r²SCAN, the best at each charge that the defect held. A relaxation stops, often at its first step in the second functional, once it is predicted to gain under 4 meV more in the first or 8 meV in the second (16 after its first step), and that gain is counted. One that runs out of steps may have up to 50 meV left. The size correction (after Kumagai and Oba) uses a static permittivity of 12.7. Of the structures in PBEsol, 36 began from random distortions on the reported site, at charges of +2, +1, 0, −1 and −2, and one of these came to no usable end. Where PBEsol left other forms near the best there, the lowest few were relaxed in r²SCAN too. Last, ten in PBEsol began from the best structure of a nearby charge. That stage found no clearly lower state that is counted. Since the first supercell's size can decide between close structures, two more of them, at charges of +2 and −1, were relaxed in r²SCAN in a larger one too. No clearly lower state came of that. Each of two sites of Dy had its own search through the charges. The numbers here are for the site Dy2, on which the defect costs least in r²SCAN, to within 0.05 eV, at a charge of 0.", "The levels on the other site are only for information, and are from r²SCAN's energies in the first supercell, counted from HSE06's valence-band top. On Dy1 it costs as much in mid-gap, and has (+2/+1) at 2.00 eV; (+1/0) at 2.89 eV; (0/−1) at 4.08 eV.", "Only the nearest neighbours are listed, so longer bonds may be left out.", "An element's sites are numbered in the order in which the structure lists them.", "Every value leaves out spin–orbit coupling, which in r²SCAN narrows the host's gap by 0.02 eV (0%).", "The host was relaxed with its symmetry kept. On a coarser k-mesh that both codes took, VASP's gap with the supercell's PAW files differs from our DFT code's in HSE06 by +0.041 eV (+0.7%), and in DD-RSH-CAM by +0.044 eV (+0.7%). The conduction-band bottom is set by our DFT code's gap, so depths below it from VASP's cells would change by as much against VASP's own.", "DD-RSH-CAM's share of exact exchange comes from the electronic permittivity in r²SCAN, and wasn't made self-consistent. Fitted to the screening in the random-phase approximation on r²SCAN's bands, its inverse range is 1.41 Å⁻¹.", "The search can still miss a lower structure. In 91 settled defects of a random sample, twelve further random starting structures at each charge that they held lowered the least energy at some Fermi level by over 0.1 eV in 11, in r²SCAN's first supercell. The median of those falls was 0.4 eV (17% of the gap), and the largest 1.9 eV. Counting unstable charges too, 27 of 424 states fell by over 0.1 eV. This record's values include no such further random structures.", "Our DFT code ran the hybrids, and any G₀W₀, on VASP's lattice, where its own r²SCAN has this crystal under a pressure of 3.3 GPa. ", "To scale any error here, 0.1 eV is 1.8% of this crystal's gap in HSE06. The tests and other runs of ours that the methods' notes cite mostly used earlier builds of the programs."], "on r²SCAN": ["Aligned by the mean electrostatic potential, HSE06's valence-band top lies 0.75 eV below r²SCAN's, and its conduction-band bottom 0.18 eV above r²SCAN's, whose gap is 4.52 eV with the supercell's settings. The 4f electrons of Dy are held in the core, so any band edge, level or trapping that they would bring is left out. Unless it is said below, a deep level stays put while those edges move, so its depth changes by that edge's shift.", "With r²SCAN, VASP also relaxed the states that are stable or nearly so in a larger supercell, of 160 atoms whose images lie 15.0 Å apart, and corrected them likewise. That changed their energies by +0.05 eV at +2, −0.01 eV at +1, −0.01 eV at 0 and +0.02 eV at −1. The results include those changes, while the structures and the relaxation that follows a capture are the first cell's. Any other charge takes the change of the nearest one that was repeated. Counting from the valence-band top, the first cell alone gave (+2/+1) at 2.33 eV; (+1/0) at 2.93 eV; (0/−1) at 4.36 eV.", "At a charge of +2, it has 6 O at 1.78 to 2.53 Å, where Dy had 6 O at 2.25 to 2.34 Å. At a charge of +1, with one unpaired electron and 91% of the atoms' spin on one V, it has 6 O at 1.88 to 2.33 Å, where Dy had 6 O at 2.25 to 2.34 Å. At a charge of 0, with two unpaired electrons and 98% of the atoms' spin on one V, it has 6 O at 2.07 to 2.28 Å, where Dy had 6 O at 2.25 to 2.34 Å. At a charge of −1, with three unpaired electrons and 97% of the atoms' spin on one V, it has 6 O at 2.22 to 2.37 Å, where Dy had 6 O at 2.25 to 2.34 Å.", "At a charge of 0 the defect can capture a hole from the valence-band top, which frees 2.94 eV. The atoms then move, by 2.0 amu^½ Å in mass-weighted distance, and give 1.11 eV to phonons, so the emission peaks at 1.82 eV. Of that relaxation, 0.33 eV is the correction for the cell's size, mostly for the ions' polarisation beyond it. The motion and its forces are only those within the cell. By the forces that set off that motion, the phonons' mean energy is 59 meV, and so the Huang–Rhys factor is 19. That makes the band 0.60 eV wide at half its height in the cold, and 0.67 eV at 300 K. The two states' parabolas cross 0.75 eV up, which is the classical barrier to capture without light. Any error in HSE06's gap passes into these energies. Stiff modes rule the phonons' mean energy, so the Huang–Rhys factor is a lower bound. This isn't the light of a transition within V's own d or f shells, which wasn't calculated. The hole is taken from its band's edge, though by this method it first traps itself in this crystal, by 0.48 eV, which would lower the zero-phonon line by as much. In our tests of an earlier version of this method in GaN, emission peaks were 0.15 to 0.9 eV too low, or 4 to 26% of its gap.", "Where V has a partly filled d or f shell, its levels are less sure, since r²SCAN misplaces such a shell.", "With the Fermi level at the valence-band top, the formation energy is 23.41 eV at a charge of −4. By these runs that charge is never stable, and in a larger cell the defect may not keep it.", "O₂ is taken as no richer than at 1000 K and 1 bar, and all else is at 0 K. With the Fermi level less than 1.96 eV above the valence-band top its energy is below zero, so it would form until it had pushed the Fermi level back.", "HSE06 often makes so wide a gap too narrow, by a few tenths of an eV or, in the widest, by over 2 eV, so levels may lie further from one edge or both than is given, and one just inside the true gap may be missed. The edges' error also passes into the formation energies of charged states, and of those with a shallow or localised carrier.", "The chemical potentials rest on energies at 0 K in r²SCAN, by our DFT code, of the elements, the host and any competing phases, each relaxed within its symmetry and searched for lower magnetic states in small cells. Those phases were picked from lists of known and predicted crystals by earlier calculations and learned potentials' estimates, so one may have been missed. Unmeasured cells that seem to be only the host with a little of the guest weren't counted.", "The formation energy depends only on the difference between the two chemical potentials, and other pairs may give the same.", "In our DFT code's runs too the 4f electrons of Dy were held in the core, which can put a potential that is counted from the metal some tenths of an eV off."], "on HSE06": ["Our DFT code then relaxed the perfect cell and nine of the defect's structures in HSE06, on the same lattice. The perfect cell's atoms hardly moved. The valence-band top and the gap of 5.46 eV are HSE06's by our DFT code for the crystal's own cell, whose atoms were relaxed likewise, but on a k-mesh and with its symmetry kept. That widened the gap by 0.01 eV. The 4f electrons of Dy are held in the core, so any band edge, level or trapping that they would bring is left out.", "At each structure's end our DFT code searched for a lower electronic state, with the net spin free. The atoms were held in that search, so it can miss a state that is lower only once they have moved. For the states that count it found none more than 0.03 eV lower.", "At a charge of −2 the defect was also relaxed from the structure and spin that it has in DD-RSH-CAM, which gave no clearly lower state that it holds tightly.", "With r²SCAN, VASP also relaxed the states that are stable or nearly so in a larger supercell, of 160 atoms whose images lie 15.0 Å apart, and corrected them likewise. That changed their energies by +0.05 eV at +2, −0.01 eV at +1, −0.01 eV at 0 and +0.02 eV at −1. HSE06 wasn't run in that cell, and its energies at those charges are given the same changes. Any other charge takes the change of the nearest one that was repeated.", "As the Fermi level rises through the gap, the defect's charge goes from +2 to +1, then 0, then −1. (+2/+1) lies 1.87 eV above the valence-band top and 3.59 eV below the conduction-band bottom. (+1/0) lies 2.70 eV above the valence-band top and 2.77 eV below the conduction-band bottom. (0/−1) lies 4.45 eV above the valence-band top and 1.02 eV below the conduction-band bottom.", "Counting from the valence-band top, the study from r²SCAN's energies, in HSE06's gap of 5.45 eV on r²SCAN's structure, has (+2/+1) at 2.27 eV; (+1/0) at 2.94 eV; (0/−1) at 4.38 eV.", "At a charge of +2, it has 5 O at 1.75 to 2.53 Å, where Dy had 6 O at 2.25 to 2.34 Å (of which 1 O is now 2.54 Å away). At a charge of +1, with one unpaired electron and 90% of the atoms' spin on one V, it has 6 O at 1.86 to 2.31 Å, where Dy had 6 O at 2.25 to 2.34 Å. At a charge of 0, with two unpaired electrons and 92% of the atoms' spin on one V, it has 6 O at 2.05 to 2.26 Å, where Dy had 6 O at 2.25 to 2.34 Å. At a charge of −1, with three unpaired electrons and 89% of the atoms' spin on one V, it has 6 O at 2.20 to 2.32 Å, where Dy had 6 O at 2.25 to 2.34 Å.", "The defect's own relaxation in HSE06 gained 0.07 eV at +2, 0.04 eV at +1, 0.02 eV at 0, 0.03 eV at −1, 0.03 eV at −2, 0.02 eV at −3 and 0.02 eV at −4.", "At a charge of +1 the defect can capture an electron from the conduction-band bottom, which frees 2.77 eV. The atoms then move, by 2.1 amu^½ Å in mass-weighted distance, and give 1.38 eV to phonons, so the emission peaks at 1.38 eV. Of that relaxation, 0.32 eV is the correction for the cell's size, mostly for the ions' polarisation beyond it. The motion and its forces are only those within the cell. By the forces that set off that motion, the phonons' mean energy is 73 meV, and so the Huang–Rhys factor is 19. That makes the band 0.75 eV wide at half its height in the cold, and 0.79 eV at 300 K. The two states' parabolas cross 0.35 eV up, which is the classical barrier to capture without light. Any error in HSE06's gap passes into these energies. Stiff modes rule the phonons' mean energy, so the Huang–Rhys factor is a lower bound. This isn't the light of a transition within V's own d or f shells, which wasn't calculated. This hybrid's light, as it's calculated here, wasn't checked against measurement.", "Where V has a partly filled d or f shell, its levels are less sure, since its starting structures and spins come from semilocal functionals, and a hybrid too can misplace such a shell.", "HSE06 often makes so wide a gap too narrow, by a few tenths of an eV or, in the widest, by over 2 eV, so levels may lie further from one edge or both than is given, and one just inside the true gap may be missed."], "on DD-RSH-CAM": ["Our DFT code then relaxed the perfect cell and nine of the defect's structures in DD-RSH-CAM, on the same lattice. The perfect cell's atoms hardly moved. The valence-band top and the gap of 6.73 eV are DD-RSH-CAM's by our DFT code for the crystal's own cell, whose atoms were relaxed likewise, but on a k-mesh and with its symmetry kept. That narrowed the gap by 0.01 eV. The 4f electrons of Dy are held in the core, so any band edge, level or trapping that they would bring is left out. DD-RSH-CAM's share of exact exchange falls from 100% at short range to 25% at long range, which is the inverse of the crystal's electronic permittivity, and is half way between at 0.3 Å.", "At each structure's end our DFT code searched for a lower electronic state, with the net spin free. The atoms were held in that search, so it can miss a state that is lower only once they have moved. For the states that count it found none more than 0.03 eV lower.", "At a charge of −2 the defect was also relaxed from the structure and spin that it has in HSE06, which gave no clearly lower state that it holds tightly.", "With r²SCAN, VASP also relaxed the states that are stable or nearly so in a larger supercell, of 160 atoms whose images lie 15.0 Å apart, and corrected them likewise. That changed their energies by +0.05 eV at +2, −0.01 eV at +1, −0.01 eV at 0 and +0.02 eV at −1. DD-RSH-CAM wasn't run in that cell, and its energies at those charges are given the same changes. Any other charge takes the change of the nearest one that was repeated.", "As the Fermi level rises through the gap, the defect's charge goes from +2 to +1, then 0, then −1. (+2/+1) lies 2.12 eV above the valence-band top and 4.60 eV below the conduction-band bottom. (+1/0) lies 3.02 eV above the valence-band top and 3.70 eV below the conduction-band bottom. (0/−1) lies 5.34 eV above the valence-band top and 1.38 eV below the conduction-band bottom.", "Counting from the valence-band top, the study from r²SCAN's energies, in HSE06's gap of 5.5 eV, has (+2/+1) at 2.27 eV; (+1/0) at 2.94 eV; (0/−1) at 4.38 eV. That puts (+2/+1) 3.18 eV, (+1/0) 2.52 eV and (0/−1) 1.07 eV below HSE06's conduction-band bottom.", "At a charge of +2, it has 5 O at 1.73 to 2.53 Å, where Dy had 6 O at 2.25 to 2.34 Å (of which 1 O is now 2.54 Å away). At a charge of +1, with one unpaired electron and 90% of the atoms' spin on one V, it has 6 O at 1.85 to 2.29 Å, where Dy had 6 O at 2.25 to 2.34 Å. At a charge of 0, with two unpaired electrons and 93% of the atoms' spin on one V, it has 6 O at 2.04 to 2.24 Å, where Dy had 6 O at 2.25 to 2.34 Å. At a charge of −1, with three unpaired electrons and 91% of the atoms' spin on one V, it has 6 O at 2.20 to 2.30 Å, where Dy had 6 O at 2.25 to 2.34 Å.", "The defect's own relaxation in DD-RSH-CAM gained 0.21 eV at +2, 0.10 eV at +1, 0.03 eV at 0, 0.03 eV at −1, 0.12 eV at −2, 0.04 eV at −3 and 0.03 eV at −4.", "At a charge of +1 the defect can capture an electron from the conduction-band bottom, which frees 3.70 eV. The atoms then move, by 2.0 amu^½ Å in mass-weighted distance, and give 1.52 eV to phonons, so the emission peaks at 2.18 eV. Of that relaxation, 0.33 eV is the correction for the cell's size, mostly for the ions' polarisation beyond it. The motion and its forces are only those within the cell. By the forces that set off that motion, the phonons' mean energy is 76 meV, and so the Huang–Rhys factor is 20. That makes the band 0.80 eV wide at half its height in the cold, and 0.85 eV at 300 K. The two states' parabolas cross 0.78 eV up, which is the classical barrier to capture without light. Any error in DD-RSH-CAM's gap passes into these energies. Stiff modes rule the phonons' mean energy, so the Huang–Rhys factor is a lower bound. This isn't the light of a transition within V's own d or f shells, which wasn't calculated. This hybrid's light, as it's calculated here, wasn't checked against measurement.", "Where V has a partly filled d or f shell, its levels are less sure, since its starting structures and spins come from semilocal functionals, and a hybrid too can misplace such a shell.", "In our tests on oxides of Zn, Cd or main-group metals, DD-RSH-CAM's gap was usually wider than the measured one, in nine of them by 0.7 eV on average. So this gap may be too wide, and levels may lie nearer one edge or both than is given."]}, "run_times": ["HSE06 single point, with a search for lower states, in our DFT code, 2 runs (80 atoms): 390 to 696 s each on 8 vCPUs (AMD EPYC).", "HSE06 relaxation, with a search for lower states, in our DFT code, 10 runs (80 atoms): 262 to 4,450 s each on 8 vCPUs (AMD EPYC, Intel Xeon).", "HSE06 band edges of the host in our DFT code (40 atoms): 62 s on 16 vCPUs (AMD EPYC).", "HSE06 relaxation of the host's own cell in our DFT code (40 atoms): 125 s on 8 vCPUs (AMD EPYC).", "HSE06 band edges of the host in our DFT code (40 atoms): 200 s on 8 vCPUs (Intel Xeon).", "DD-RSH-CAM single point, with a search for lower states, in our DFT code, 2 runs (80 atoms): 574 to 999 s each on 8 vCPUs (AMD EPYC).", "DD-RSH-CAM relaxation, with a search for lower states, in our DFT code, 10 runs (80 atoms): 232 to 7,782 s each on 8 vCPUs (AMD EPYC, Intel Xeon).", "DD-RSH-CAM band edges of the host in our DFT code (40 atoms): 78 s on 16 vCPUs (AMD EPYC).", "DD-RSH-CAM relaxation of the host's own cell in our DFT code (40 atoms): 244 s on 8 vCPUs (AMD EPYC).", "DD-RSH-CAM band edges of the host in our DFT code (40 atoms): 572 s on 8 vCPUs (Intel Xeon).", "HSE06 single point of a reference in our DFT code, 2 runs (1 to 2 atoms): 21 to 31 s each on 8 vCPUs (AMD EPYC).", "r²SCAN single point, with a search for lower states, in our DFT code, 5 runs (80 atoms): 54 to 337 s each on 8 vCPUs (AMD EPYC, Intel Xeon).", "r²SCAN single point of a reference in our DFT code, 2 runs (1 to 2 atoms): 3 to 4 s each on 8 vCPUs (AMD EPYC).", "G₀W₀ of the host in our DFT code (40 atoms): 27 s on 16 vCPUs (Intel Xeon).", "G₀W₀ of a doped supercell in our DFT code (80 atoms): 73 s on 16 vCPUs (AMD EPYC)."]}